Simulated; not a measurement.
{"step": "HfI3* → HfI2* + I*", "face": "HfN(100)", "about": "Part of a network of reactions for the thermal atomic layer deposition of HfN on itself. The slab was cut from the crystal at rev-vdW-DF2's lattice (a = 4.529 Å), and is 6.9 Å thick, with its lowest 50% of atoms held and Hf and N outermost. In rev-vdW-DF2 it had the lowest surface energy of 6 endings with the film's own formula, of 6 low-index faces that aren't polar, each in its smallest cell. In rev-vdW-DF2's tests of this slab with Cl, CO and an adatom, a finer k-mesh than the energies' moved an energy of adsorption by up to 0.02 eV (1.1%), a wider cell (where the site was the same) by 0.01 eV (0.6%), and more held layers by 0.07 eV (3.0%), where the percentages are of those energies' mean size. Its low work function can bring the program's warning of density in the vacuum, but 7.5 Å more vacuum moved the energies of NH₃, NH₂ and Br by at most 0.001 eV (0.1% of their binding). Vibrations are taken on a rigid slab, so by the reduced mass the stretch of a bond to one of its N, other than H's, can be a quarter or more too low.", "method": "Plane-wave PAW DFT in our DFT code. rev-vdW-DF2 made the structures and vibrations, from starts that learned potentials proposed, and r²SCAN+rVV10, optB88-vdW and RPBE are single points on those structures. optB88-vdW is close kin to rev-vdW-DF2, so their agreement shows little, and RPBE has no dispersion, so it binds large fragments too weakly. A star marks what is adsorbed. Each fragment is alone in its cell on a clean face, where a film that grows is crowded and rough. Energies are electronic, with no zero-point energy unless they say so. The slab is Hf40N40, with its lowest 40 atoms held, in a cell of 1.03 nm² by 22.5 Å, with a dipole correction. Its k-mesh is 2×2 shifted for structures and 3×3 for energies, which are extrapolated from a Gaussian smearing of 0.2 eV. Each energy had a search for lower electronic states. rev-vdW-DF2's also tested for a magnet, and the other methods have spin only where it found one. Wavenumbers are with the slab held still, so by the reduced mass the stretch of a bond to one of its atoms is too low, by up to about half where that atom is much the lighter. Reactants and products are each at their lowest found, and apart, from runs that aren't among those timed here. Atoms count as bonded within 1.22 times the sum of their covalent radii plus 0.1 Å, and hollows of different stacking aren't told apart.", "search": "The learned potential PET-MAD began 18 scans and 40 guesses with the bonds half made, and refined the lowest, which it also tried at 24 other places. Another learned potential climbed from 32 copies of the lowest tops. DFT tried 1 of the lowest paths, and a lower one may exist. Moves between sites and conformers are taken to be faster than the step. One calculator jumped between all these structures, which is the likely cause of any warning on its trajectory's energy.", "known_errors": ["Against 15 barriers of small molecules on Ru, Rh, Ir and NiAl, derived from measurements (three are those of functionals that match molecular beams, one of them RPBE), the mean absolute error was 0.41 eV (46% of the mean size) in rev-vdW-DF2, 0.50 (55%) in r²SCAN+rVV10, 0.35 (39%) in optB88-vdW and 0.16 (18%) in RPBE. On average rev-vdW-DF2 put the 7 from the gas 0.56 eV (77%) too low, the 5 splittings on the surface 0.29 eV (31%) too low and the 3 recombinations 0.28 eV (22%) too high. In rev-vdW-DF2, 29 differences between them of over 0.2 eV (0.87 on average) were 58% off, and 86% had the right sign. So rev-vdW-DF2 missed our pass mark (0.2 eV and 25%, with differences under 50% off and 85% right in sign). RPBE met it. Trends between faces are barely tested. No measured case had a halogen, a precursor or a large ligand, or was on Mo or a silicide.", "In all 26 whole reactions that were checked against tabulated enthalpies (of metal halides, carbonyls and RuO₄), all four methods put the way from the gaseous precursor to the film too far uphill, by a mean 1.6 to 1.9 eV a molecule (47% to 57% of the mean size). Their spread doesn't show this error, and how it's shared among the steps is unknown.", "A random 162 steps were searched again on PET-MAD alone, about three times as hard and from another seed. In rev-vdW-DF2 its top was over 0.1 eV lower (about 14% of a typical barrier) in 24, and that much higher in 11. Only 10 of the lower ones were converged saddles that lead to the products, and those were at most 0.5 eV lower.", "As a test of the program alone, VASP made r²SCAN+rVV10 single points on the same structures for 1099 steps of smaller fragments without spin. Its barriers differed from our DFT code's by a mean 0.004 eV (0.6% of their mean size), and by at most 0.03."], "outcome": "The top is a saddle that was converged on DFT's forces, with a negative curvature along its mode. DFT relaxations from its two sides gave the structures before and after it. Those could stop at 0.05 eV/Å, so either may be a shelf and no true minimum.", "top_above_the_reactants_eV": {"rev-vdW-DF2": 0.19, "r²SCAN+rVV10": 0.26, "optB88-vdW": 0.15, "RPBE": 0.22, "range": "0.11 eV, 54% of their mean size (0.11 eV without RPBE)"}, "reaction_energy_eV": {"rev-vdW-DF2": -0.07, "r²SCAN+rVV10": -0.09, "optB88-vdW": -0.13, "RPBE": -0.28, "range": "0.21 eV, 147% of their mean size (0.06 eV without RPBE)", "signs": "agree"}, "rates": {"about": "By transition-state theory, at kT/h over the highest in free energy of the top and the two sides, with no tunnelling, diffusion or count of equivalent paths. Where two fragments meet, a constant is per site, and is to be multiplied by both coverages. The adsorbate's atoms vibrate harmonically on a rigid slab, with imaginary modes and those under 50 cm⁻¹ raised to that, which understates the entropy of what is loosely bound.", "°C": [200, 300, 400], "forward": {"rev-vdW-DF2_zero_point_change_to_the_top_eV": -0.01, "rev-vdW-DF2_prefactor_over_the_top_at_300_°C_per_s": "2.3e+12", "log10_rate_constant_per_s": {"rev-vdW-DF2": [10.4, 10.7, 11.0], "r²SCAN+rVV10": [9.6, 10.1, 10.5], "optB88-vdW": [10.8, 11.1, 11.3], "RPBE": [10.0, 10.4, 10.7], "range": [1.2, 1.0, 0.8], "range_without_RPBE": [1.2, 1.0, 0.8]}}, "backward": {"rev-vdW-DF2_zero_point_change_to_the_top_eV": 0.0, "rev-vdW-DF2_prefactor_over_the_top_at_300_°C_per_s": "1.5e+12", "log10_rate_constant_per_s": {"rev-vdW-DF2": [9.4, 9.9, 10.2], "r²SCAN+rVV10": [8.5, 9.1, 9.6], "optB88-vdW": [9.2, 9.7, 10.1], "RPBE": [6.8, 7.8, 8.4], "range": [2.6, 2.1, 1.8], "range_without_RPBE": [0.9, 0.8, 0.6]}}}, "in_rev-vdW-DF2": {"apart": {"HfI3*": "Hf to 4 Hf and 1 N; I to 1 Hf (×3)", "HfI2*": "Hf to 4 Hf and 1 N; I to 1 Hf (×2)", "I*": "I to 1 Hf"}, "along_the_path": {"before": {"eV_against_the_top_on_the_structures_mesh": -0.15, "parting_Hf1–I3_Å": 2.96, "bonded": "Hf to 4 Hf and 1 N; I to 1 Hf (×3)"}, "top": {"eV_against_the_top_on_the_structures_mesh": 0.0, "parting_Hf1–I3_Å": 3.56, "bonded": "Hf to 4 Hf and 1 N; I to 1 Hf (×2); I to 2 Hf"}, "after": {"eV_against_the_top_on_the_structures_mesh": -0.13, "parting_Hf1–I3_Å": 5.18, "bonded": "Hf to 4 Hf and 1 N; I to 1 Hf (×3)"}}, "at_the_top": {"bonds_to_the_slab_Å": {"Hf1–N(s)": [2.09], "Hf1–Hf(s)": [3.06, 3.11, 3.15, 3.16], "I2–Hf(s)": [3.02], "I3–Hf(s)": [3.0, 3.4], "I4–Hf(s)": [3.01]}, "own_bonds_Å": {"Hf1–I2": 2.81, "Hf1–I3": 3.56, "Hf1–I4": 2.83}, "bader_charge_e": -0.73, "bader_charges_e": {"Hf1": 1.1, "I2": -0.6, "I3": -0.63, "I4": -0.6}, "work_function_eV": {"clean": 2.87, "with_it": 3.88}, "d_band_centre_of_the_bonded_atoms_when_clean_eV": 1.44, "largest_move_of_a_slab_atom_Å": 0.17, "wavenumbers_cm-1": "29i 32 35 47 55 73 76 82 100 117 158 170", "structure_Å": "Hf1 0.00 0.00 2.08; I2 -2.35 1.26 2.97; I3 2.16 2.74 2.75; I4 2.32 -1.37 2.93; Hf(s) -2.07 1.13 -0.03; Hf(s) 1.05 2.15 0.02; Hf(s) 2.06 -0.96 -0.05; Hf(s) -1.05 -1.99 0.00; N(s) -0.01 0.09 -0.01; Hf(s) 4.02 3.12 -0.07"}}, "run_times": ["a search for a fragment's poses with the learned potential PET-MAD (84 atoms): 258 s on 16 vCPUs (AMD EPYC).", "a search for a step's saddles with the learned potential PET-MAD (84 atoms): 437 s on 16 vCPUs (AMD EPYC).", "rev-vdW-DF2 search for a saddle and its ends in our DFT code, with the learned potential PET-MAD choosing the steps (84 atoms): 1,516 s on 16 vCPUs (Intel Xeon).", "rev-vdW-DF2 relaxation of a slab in our DFT code (80 atoms): 41 s on 16 vCPUs (AMD EPYC).", "rev-vdW-DF2 single point on a slab in our DFT code, with a search for lower electronic states, 3 runs (80 to 84 atoms): 29 to 457 s each on 16 vCPUs (AMD EPYC).", "r²SCAN+rVV10 single point on a slab in our DFT code, with a search for lower electronic states, 2 runs (80 to 84 atoms): 250 to 399 s each on 16 vCPUs (AMD EPYC, Intel Xeon).", "optB88-vdW single point on a slab in our DFT code, with a search for lower electronic states, 2 runs (80 to 84 atoms): 82 to 164 s each on 16 vCPUs (AMD EPYC, Intel Xeon).", "RPBE single point on a slab in our DFT code, with a search for lower electronic states, 2 runs (80 to 84 atoms): 51 to 54 s each on 16 vCPUs (AMD EPYC).", "searches for saddles and their ends with a learned potential, and not DFT (84 atoms): 16 s on one shared H100.", "rev-vdW-DF2 force constants of an adsorbate by finite differences in our DFT code (84 atoms): 1,025 s on 16 vCPUs (Intel Xeon)."]}